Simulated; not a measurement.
{"formula": "La8O8Te3Se", "space_group": "P4/mmm", "property": "dielectric response", "method": {"name": "r²SCAN perturbation theory, at 0 K", "program": "dft", "known_error": "In our tests against measurements, in r²SCAN, electronic permittivities of main-group and closed-shell compounds were typically 4% too high (65 crystals), and static ones from 20 to 40 were 16% off (20, mostly measured at room temperature)."}, "notes": ["The indices and the reflectance, at normal incidence, hold well below the gap and above the vibrations, and the polarisability is by Clausius and Mossotti's relation. A single permittivity is a mean over directions, and the single index and the reflectance follow from the mean electronic permittivity. The principal indices are listed lowest first, and the birefringence is their spread.", "Tensors have x along a and y in the plane of a and b, and a Born tensor is that of the atom at its site's listed position, with a row for each direction of the field. An element's sites are numbered in the structure's order.", "The listed frequencies are harmonic, at Γ and transverse, with each degenerate set given once. Stability away from Γ wasn't calculated.", "The values leave out spin–orbit coupling.", "The remaining notes are on the crystal's structure and ground state.", "The gap in r²SCAN is typically 20 to 30% too narrow, by our tests.", "With spin–orbit coupling a gap in r²SCAN is usually too narrow, so it needn't be nearer the real one than the gap without."], "caution": "Some of these results are doubtful; see the notes after them.", "values": {"static_permittivity": 23.5, "electronic_permittivity": 6.02, "ionic_permittivity": 17.4, "refractive_index": 2.45, "principal_refractive_indices": [2.335, 2.511, 2.511], "birefringence": 0.176, "reflectance_below_the_gap": 0.177, "electronic_polarisability_Å3_per_formula_unit": 65.8, "static_permittivity_tensor": [[26.9, 0, 0], [0, 26.9, 0], [0, 0, 16.6]], "electronic_permittivity_tensor": [[6.31, 0, 0], [0, 6.31, 0], [0, 0, 5.45]], "born_charges_e": [{"site": "La1", "mean": 4.33, "tensor": [[4.49, 0, 0], [0, 4.49, 0], [0, 0, 4.03]]}, {"site": "La2", "mean": 4.34, "tensor": [[4.48, 0, 0], [0, 4.48, 0], [0, 0, 4.05]]}, {"site": "La3", "mean": 4.33, "tensor": [[4.49, 0, 0], [0, 4.49, 0], [0, 0, 4.03]]}, {"site": "La4", "mean": 4.4, "tensor": [[4.53, 0, 0], [0, 4.53, 0], [0, 0, 4.15]]}, {"site": "O1", "mean": -3.08, "tensor": [[-3.12, 0, 0], [0, -3.12, 0], [0, 0, -3.01]]}, {"site": "O2", "mean": -3.08, "tensor": [[-3.12, 0, 0], [0, -3.11, 0], [0, 0, -3.01]]}, {"site": "Te1", "mean": -2.51, "tensor": [[-2.74, 0, 0], [0, -2.74, 0], [0, 0, -2.05]]}, {"site": "Te2", "mean": -2.5, "tensor": [[-2.73, 0, 0], [0, -2.73, 0], [0, 0, -2.05]]}, {"site": "Se", "mean": -2.65, "tensor": [[-2.83, 0, 0], [0, -2.83, 0], [0, 0, -2.31]]}], "infrared_active_frequencies_cm-1": [23, 51, 56, 65, 73, 94, 101, 117, 120, 128, 193, 196, 297, 298, 414, 423, 424, 529], "permittivity_that_each_adds": [0.0, 0.0, 3.03, 0.68, 5.14, 2.32, 0.22, 0.01, 0.0, 0.08, 0.0, 0.0, 3.81, 1.05, 1.08, 0.0, 0.0, 0.0], "other_optical_frequencies_cm-1": [14, 33, 51, 69, 88, 116, 118, 119, 196, 199, 297, 299, 299, 299, 301, 301, 423, 424, 528, 529], "highest_polar_longitudinal_frequency_cm-1": 529}, "structure": {"cell": {"a": 4.105, "c": 26.143}, "sites": [["La", "2g", 0, 0, 0.1727], ["La", "2g", 0, 0, 0.3331], ["La", "2h", 0.5, 0.5, 0.0802], ["La", "2h", 0.5, 0.5, 0.4254], ["O", "4i", 0, 0.5, 0.1264], ["O", "4i", 0, 0.5, 0.3793], ["Te", "1a", 0, 0, 0], ["Te", "2h", 0.5, 0.5, 0.2529], ["Se", "1b", 0, 0, 0.5]], "relaxed_in": "r²SCAN", "starting_structure": "a calculated one from the Materials Project"}, "ground_state": {"method": "r²SCAN", "program": "dft", "energy_above_hull_meV_per_atom": 4, "magnetic_order": "none"}, "notes_on_the_results": {"notes": ["The k-mesh may be coarse for the vibrations. It wasn't refined further, since a small error in their forces would change the static permittivity by under 4%.", "Of the 17.4 that the ions add to the mean permittivity, 5.14 comes from the vibration at 73 cm⁻¹ (kinetic energy 72% Te and 26% La), 3.81 from that at 297 cm⁻¹ (91% O) and 3.03 from that at 56 cm⁻¹ (85% Se). The polar vibrations' mean frequency, weighted by what each adds and taken over inverse squares, is 85 cm⁻¹.", "The lowest optical vibration's kinetic energy is 77% La and 16% Te, and the highest one's 90% O and 10% La.", "The lowest frequency is too near zero to tell whether the crystal would distort, since for such a vibration a real one under 20 cm⁻¹ can't be told from an imaginary one.", "The structure's symmetry forbids piezoelectricity."]}, "run_times": {"this_property": ["r²SCAN DFPT Γ-point phonons, permittivity and Born charges with their ground state (20 atoms, 49 k-points, further k-points of its own for the field's response): 1.8 min on 16 vCPUs (Intel Xeon)."]}}